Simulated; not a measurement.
{"material": "amorphous Mg₀.₈Sc₀.₂O₁.₁ on GaN", "family": "amorphous insulators on GaN and silicon carbide", "design": {"channel": "GaN", "host": "Mg", "guest": "Sc", "share": 0.2, "nitrogen": 0}, "what": "band alignment of amorphous Mg₀.₈Sc₀.₂O₁.₁ on GaN(0001)", "method": "The line-up is the mean of 4 stacks in r²SCAN, and the insulator's edges are the median of 5 vibrating cells in dielectric-dependent PBE0. All were quenched with the learned potential PET-MAD. The channel's edges are HSE06's, with spin–orbit coupling. The code is our DFT code, but for the channel's lattice and spin–orbit shift and the permittivity, which are VASP's. The interfaces are abrupt, with no interlayer. A stack has a gap if r²SCAN gives it over 0.3 eV at its one k-point. The others are averaged in, and the barriers are unsound if they are the majority. VASP is version 6.6.1, in our patched build r9 for the channel, and its unpatched build for the permittivity. Stacks and cells of the glass are tested by their structures, with limits of our own, and those that fail are left out of the means. A stack fails if no chain of bonds leads through its insulator, if it holds a molecule of N₂, or if it partly crystallised. A cell of the glass fails for either of the last two reasons, and also counts as partly crystallised if neighbouring cations' bond-order vectors q₆ overlap by over 0.5 on average. One with a bond between two anions is also run in r²SCAN on 2×2×2 k-points, and fails unless it has a gap of at least 0.5 eV there. Any that fail several tests are counted under only one. The method's own check against measurements was made without these tests. The optical permittivity is from r²SCAN in VASP.", "check_against_measurements": {"summary": "Barriers for holes were compared with 18 photoemission values from three groups, mostly of simple oxides on GaN. A change of insulator within one group's values was 0.63 eV off, against 1.03 eV for predicting no change, but among the metal oxides alone it was hardly better than predicting no change. Barriers for electrons failed the same check (1.6 eV off, no better than no change), and oxynitrides, the interface's own dipole and the other properties are unchecked.", "properties": {"barrier for holes": {"bar": "missed, with an error in a change of 0.63 eV, where 0.5 was allowed and predicting no change gives 1.03", "least_change_taken_as_resolved": "0.65 eV"}}, "failed": {"barrier for electrons": "an error in a change of 1.63 eV, against a bar of 0.50 and 1.60 for predicting no change"}}, "known_limit": "Against 12 measured cases on GaN and SiC, ten of this method's conduction edges were within about 0.8 eV, as often high as low. MgO's was about 3 eV too low, and that of an oxide of Al and Ti 1.5 eV too high. So a change in the barrier for electrons between insulators was no better than predicting none.", "caveats": ["By our own rule, a cell is partly crystallised if its cations' strongest Bragg peak is over half a perfect crystal's. Glassy ones have 0.15 to 0.4 of it, and some lie between.", "The hybrid's gaps of these glasses can miss those of real films by about 2 eV either way. Silica's is 9.9 eV against a measured 8.9 (Afanas'ev and Stesmans, 2000), and MgO's barriers on GaN are 2.3 eV for holes and 0.1 for electrons, against a measured 1.2 and 2.8 (Supardan and colleagues, 2019)."], "percent_of_stacks_with_a_gap": null, "channel_gap_ev": 3.154, "values": {"electron_barrier_ev": null, "hole_barrier_ev": null, "insulator_gap_ev": 5.827, "density_g_cm3": 3.094, "optical_permittivity": 3.171}, "standard_errors_of_sampling": {"electron_barrier_ev": null, "hole_barrier_ev": null, "insulator_gap_ev": 0.103, "density_g_cm3": 0.015, "optical_permittivity": 0.008}, "tests_of_the_structures": {"stacks": {"calculated": 10, "passed": 4, "partly_crystallised": 6}, "cells_of_the_glass": {"calculated": 6, "passed": 5, "partly_crystallised": 1}}, "definitions": "The barrier for holes is the channel's valence edge less the insulator's, and that for electrons is the insulator's conduction edge less the channel's. By our own rule, the glass's valence edge passes over one filled level for every 20 anions, which in oxides usually puts it 0.2 to 0.7 eV under the highest, and with nitrogen can put it further. Its conduction edge passes over up to as many empty levels that are spread over fewer than ten atoms.", "notes_on_the_results": {"why_null": "On GaN, this method put the conduction edge about 3 eV too low for MgO, and 1.5 eV too high for an oxide of Al and Ti, so it gives no barrier for electrons for insulators like those. Values of percent_of_stacks_with_a_gap and hole_barrier_ev that aren't known to be sound are left out."}, "run_times": ["r²SCAN and HSE06 on the channel's crystal in our DFT code (4 atoms): 11 s on 16 vCPUs (Intel Xeon).", "melt, quench and vibrations of the glass with PET-MAD, 6 runs (126 atoms): 2,825 to 3,053 s each on 4 vCPUs (AMD EPYC).", "r²SCAN relaxation of the glass in our DFT code, 6 runs (126 atoms): 140 to 353 s each on 16 vCPUs (AMD EPYC, Intel Xeon).", "levels of the glass in our DFT code, once with HSE06 and twice with dielectric-dependent PBE0, 6 runs (126 atoms): 405 to 973 s each on 16 vCPUs (AMD EPYC, Intel Xeon).", "melt and quench of the insulator on the channel with PET-MAD, 10 runs (303 atoms): 1,013 to 1,611 s each on 16 vCPUs (AMD EPYC, Intel Xeon).", "r²SCAN relaxation of the stack in our DFT code, 10 runs (393 atoms): 313 to 518 s each on 16 vCPUs (AMD EPYC, Intel Xeon)."]}